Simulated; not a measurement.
{"material": "amorphous Ge₃₀In₂₉Sn₂₉Zn₁₂ oxide", "nominal_atomic_percent": {"Ge": 10.97, "In": 10.6, "O": 63.44, "Sn": 10.6, "Zn": 4.39}, "how_its_cells_were_made": "The learned potential PET-MAD-S 1.6 cooled 6 melts of about 100 atoms (starting temperature 3500 to 3900 K) at 77 to 87 K/ps, with its pressure corrected to DFT's, to 45% of their starting temperature, and then to 300 K in a few ps. VASP, in r²SCAN+rVV10 without spin, then relaxed each glass's atoms and volume at 0 K. Springs kept the hot anions from pairing. So fast a quench leaves more disorder than a real glass has, and the composition may really crystallise or unmix.", "cells": 6, "density": {"method": "The volume that VASP's r²SCAN+rVV10 gave after the learned potential's quench.", "known_error": "It was 4% from the measured density (root mean square) in 45 oxide glasses and dense films.", "g_per_cm3": 5.89}, "thermal_conductivity": {"method": "Calculated by the harmonic theory of Allen and Feldman, in r²SCAN+rVV10 without spin, by our plane-wave PAW DFT code. That relaxed each cell's atoms again at its volume, to 0.003 eV/Å, and found its force constants by perturbation theory, at 500 eV and Γ. They were interpolated to 4×4×4 wavevectors, with the long-ranged forces of the Born charges. A mode's diffusivity sums its couplings to the others by the heat flux, and we gave that sum's delta function a Gaussian's standard deviation of 1 to 1.1 meV, which is four spacings of the lower half of the modes. The modes have Bose–Einstein statistics, and the structure is frozen at every temperature. Anharmonicity, the long free paths of sound waves, any electrons' heat and a film's interfaces are left out.", "known_error": "It usually reads low, and it failed its check on films. For about 55 bulk oxide glasses at room temperature, it gave a median 0.8 of the measured value, and 0.65 to 1.1 for eight in ten. About a quarter of those were measured as diffusivities, which we multiplied by our own heat capacities. For 19 oxide and nitride films the median was 0.8 too, but that range was 0.5 to 1.6, and it predicted the changes between one laboratory's films no better than assuming none. In–Zn and In–Ga–Zn oxides read 0.45 to 0.75, and no oxide of Hf or Zr could be checked. Other temperatures are nearly unchecked, and the cold values can be much lower still, as Si₃N₄'s was at 100 K.", "numerical_tests": "In tests on three to fourteen oxide cells each, other k-points, a higher cutoff or HSE06 moved the value at 300 K by under 2%. Twice the atoms moved Al₂O₃'s by 2%, and SiO₂'s by −1 ± 8%. VASP's force constants, with our own sum, agreed within 3% in two cells.", "at_300_k_w_per_m_k": 0.708, "its_standard_error_over_the_cells": 0.02, "by_cell_at_300_k_w_per_m_k": {"1": 0.71, "2": 0.706, "3": 0.725, "4": 0.695, "5": 0.782, "6": 0.628}, "thermal_diffusivity_at_300_k_mm2_per_s": 0.294, "by_temperature_w_per_m_k": {"100 K": 0.41, "150 K": 0.532, "200 K": 0.612, "250 K": 0.668, "300 K": 0.708, "400 K": 0.757, "500 K": 0.784, "600 K": 0.8}}, "minimum_thermal_conductivity": {"method": "Cahill and Pohl's formula, for comparison, with the speeds of sound from Voigt's averages of VASP's r²SCAN+rVV10 elastic constants. For those a learned potential proposed how the ions follow a strain.", "known_error": "For about 75 oxides and nitrides, the value at 300 K was a median 1.0 times the measured one, and 0.7 to 1.6 for eight in ten. Such cells' Young's moduli average about a fifth under the measured ones, so the speeds are probably a tenth low.", "longitudinal_and_transverse_speeds_km_per_s": [4.95, 2.54], "at_300_k_w_per_m_k": 0.91, "at_high_temperature_w_per_m_k": 1.0}, "thermodynamics": {"method": "Our harmonic sums over the same r²SCAN+rVV10 modes of our DFT code, at constant volume.", "known_error": "They weren't checked against measurements. They leave out anharmonicity, expansion, the glass transition and the configurational entropy.", "heat_capacity_j_per_g_k": {"100 K": 0.179, "150 K": 0.261, "200 K": 0.325, "250 K": 0.373, "300 K": 0.409, "400 K": 0.456, "500 K": 0.484, "600 K": 0.5}, "vibrational_entropy_at_300_k_j_per_k_and_mole_of_atoms": 20.4, "zero_point_energy_mev_per_atom": 69.0}, "vibrations": {"method": "Our sums over the same harmonic r²SCAN+rVV10 modes and Allen–Feldman diffusivities of our DFT code, with the cells pooled. A participation ratio is 1 where all atoms share a mode's energy equally.", "known_error": "They weren't checked against measurements. In four cells of various glasses, VASP's wavenumbers agreed within about 5 cm⁻¹ (root mean square). So small a cell describes the lowest band poorly, and overstates a localised mode's participation ratio.", "columns": ["per cent of the modes", "their mean diffusivity in mm²/s", "per cent of the conductivity at 300 K", "their mean participation ratio at Γ", "per cent of the infrared intensity at Γ, by the Born charges of every cell"], "by_wavenumber_per_cm": {"0 to 50": [1.9, 0.801, 6.8, 0.18, 0.1], "50 to 100": [8.2, 0.485, 17.7, 0.27, 1.1], "100 to 150": [10.6, 0.412, 19.3, 0.33, 2.1], "150 to 200": [9.7, 0.348, 14.4, 0.38, 4.0], "200 to 250": [9.0, 0.289, 10.8, 0.4, 5.3], "250 to 300": [8.0, 0.23, 7.2, 0.38, 6.3], "300 to 350": [6.4, 0.195, 4.7, 0.32, 6.8], "350 to 400": [5.0, 0.158, 2.8, 0.25, 6.8], "400 to 450": [5.3, 0.164, 2.9, 0.21, 9.4], "450 to 500": [5.8, 0.205, 3.6, 0.23, 11.1], "500 to 550": [5.5, 0.202, 3.0, 0.2, 10.4], "550 to 600": [4.6, 0.187, 2.2, 0.18, 8.0], "600 to 650": [3.7, 0.176, 1.5, 0.16, 6.3], "650 to 700": [4.1, 0.15, 1.2, 0.14, 6.4], "700 to 750": [4.0, 0.137, 1.0, 0.14, 5.7], "750 to 800": [3.8, 0.11, 0.7, 0.1, 4.6], "800 to 850": [2.6, 0.067, 0.2, 0.06, 3.1], "850 to 900": [1.2, 0.036, 0.1, 0.03, 1.8], "900 to 950": [0.5, 0.019, 0.0, 0.02, 0.7], "950 to 1000": [0.1, 0.007, 0.0, 0.01, 0.1]}}, "dielectric_response": {"method": "Perturbation theory in r²SCAN+rVV10 by our DFT code, on a shifted 2×2×2 mesh, with the ions' part from the harmonic modes at Γ. One soft mode can dominate that part in a cell, so these are medians over every cell.", "known_error": "These weren't themselves checked against measurements. In 356 oxide cells both constants were a median 2% above those of a method in VASP, whose static constant erred by about 25% against measured oxides. That one was 1.6 to 1.8 times too high for five of nine films with much La or Zr, and only 0.4 to 0.6 of the four highest measured constants, those of Nb₂O₅, SrTa₂O₆, LaLuO₃ and a bismuth borate.", "electronic_dielectric_constant": 3.95, "static_dielectric_constant": 12.9, "mean_born_charges_e": {"Ge": 3.51, "In": 3.32, "O": -1.99, "Sn": 3.99, "Zn": 2.21}}, "run_times": ["r²SCAN+rVV10 relaxation, perturbation theory with a field and Allen–Feldman sums in our DFT code, 6 runs (98 to 104 atoms): 598 to 866 s each on 16 vCPUs (AMD EPYC)."]}